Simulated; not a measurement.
{"formula": "Ag6ZnAl", "space_group": "P-6m2", "property": "relaxed structure and formation energy", "method": {"name": "r²SCAN", "program": "dft", "known_error": "On alloys and other crystals with few anions or none in our tests, it missed measured formation enthalpies by 0.05 eV per atom and volumes by 1.5% on average. Its competing phases and elements may have used one too. Put on one zero, their energies agreed within 0.13 meV per atom in nine of ten, but about one magnetic run in fifty ended in another state."}, "notes": ["A learned potential took the relaxation's first steps, and DFT finished it. No distortion of lower symmetry was looked for, except any that an order of spins or orbitals brings, so the crystal may be unstable against one.", "The hull is built from a list of measured and predicted phases of these elements, in the same method. Most of those were relaxed by a learned potential and then loosely by DFT, which in a few left the potential's cell as it was.", "In our tests the cohesive energies of 22 transition metals missed by 0.4 eV per atom on average, and a compound carries its elements' errors in proportion.", "The states at the Fermi level are averaged over about 0.1 eV.", "A label such as Ag1 counts that element's sites, in the structure's order.", "The formation energy is relative to fcc Ag, hcp Zn and fcc Al.", "Our list of phases has no other structure of this formula, so none was compared."], "values": {"formation_energy_eV_per_atom": -0.022, "energy_above_hull_meV_per_atom": 31, "cohesive_energy_eV_per_atom": 2.81, "band_gap_eV": 0.0, "states_at_fermi_level_per_eV_per_atom": 0.29, "unenhanced_sommerfeld_coefficient_mJ_per_K2_per_mol_of_atoms": 0.67, "density_g_per_cm3": 9.29, "volume_Å3_per_atom": 16.53, "magnetic_order": "none", "dimensions_of_bonding": 3, "is_polar": false, "nearest_neighbours_Å": {"Ag–Ag": 2.82, "Ag–Al": 2.85, "Ag–Zn": 2.85}, "neighbours": {"Ag1": "8 Ag (2 at 2.82, 4 at 2.87 and 2 at 2.90 Å), 2 Al at 2.85 Å and 2 Zn at 2.86 Å [anticuboctahedron]", "Ag2": "8 Ag (2 at 2.83, 4 at 2.87 and 2 at 2.89 Å), 2 Zn at 2.85 Å and 2 Al at 2.86 Å [anticuboctahedron]", "Zn": "12 Ag (6 at 2.85 and 6 at 2.86 Å) [anticuboctahedron]", "Al": "12 Ag (6 at 2.85 and 6 at 2.86 Å) [anticuboctahedron]"}, "lowest_mixture_of_other_formulas": [{"formula": "Ag4Al", "space_group": "P2_13", "share_of_atoms": 0.625, "formation_energy_eV_per_atom": -0.062, "structure_is_by_analogy": true}, {"formula": "Ag2Zn", "space_group": "P-62m", "share_of_atoms": 0.375, "formation_energy_eV_per_atom": -0.038, "structure_is_from": "Alexandria"}], "energy_above_that_mixture_meV_per_atom": 31}, "structure": {"cell": {"a": 5.718, "c": 4.67}, "sites": [["Ag", "3j", 0.4979, 0.5021, 0], ["Ag", "3k", 0.835, 0.165, 0.5], ["Zn", "1a", 0, 0, 0], ["Al", "1d", "1/3", "2/3", 0.5]], "relaxed_in": "r²SCAN", "before_relaxation": {"source": "a calculated one from the Open Quantum Materials Database", "space_group": "P-6m2", "cell": {"a": 5.8, "c": 4.713}, "sites": [["Ag", "3j", 0.4978, 0.5022, 0], ["Ag", "3k", 0.8353, 0.1647, 0.5], ["Zn", "1a", 0, 0, 0], ["Al", "1d", "1/3", "2/3", 0.5]]}}, "notes_on_the_results": {"notes": ["The relaxed crystal is itself among the listed phases, one from OQMD.", "No lower state came from starting with parallel spins."]}, "run_times": {"relaxation_and_ground_state": ["The learned potential PET-MAD, first guess at the structure, which DFT may not use (8 atoms): 21 s on 4 vCPUs (Intel Xeon).", "r²SCAN single point, 5 runs (8 atoms): from 11 s (288 k-points, light settings) to 23 s (891 k-points) on 4 vCPUs (AMD EPYC), summing to 87 s.", "r²SCAN relaxation (8 atoms, 392 k-points, 6 steps): 23 s on 4 vCPUs (AMD EPYC).", "r²SCAN relaxation (8 atoms, 891 k-points, 4 steps): 14 s on 16 vCPUs (AMD EPYC).", "r²SCAN single point with band energies (8 atoms, 441 k-points, bands at 152 k-points): 27 s on 4 vCPUs (AMD EPYC).", "Together these used 14 vCPU-minutes."]}}